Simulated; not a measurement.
{"formula": "C8H10CoN4O6S2", "space_group": "P-1", "property": "band gap and magnetic moments under pressure", "method": {"name": "r²SCAN+rVV10, from cells of slightly less and more volume with the shape and atoms relaxed, at 0 K", "program": "dft", "known_error": "In our tests of r²SCAN on nine mostly stiff crystals without moments, the gap's dE/d ln V was on average 1.0 eV from the measured one and its dE/dP 7 meV per GPa, though a soft crystal's error per GPa can be many times that, and those tests say nothing of a magnet's slopes."}, "notes": ["Its molecules, chains or layers are only weakly bound to one another, so the modulus, and any slope per GPa, is rough.", "The remaining notes are on the crystal's structure and ground state.", "Without a U, the gap in r²SCAN+rVV10 of a compound with moments on an open d shell can be several times too narrow.", "r²SCAN+rVV10 can choose the wrong magnetic order, or give one to a crystal that really has none."], "caution": "Some of these results are doubtful; see the notes after them.", "values": {"gap_slope_with_pressure_meV_per_GPa": -5.9, "gap_slope_with_log_volume_eV": 0.17, "least_direct_gap_slope_with_log_volume_eV": 0.07, "log_moment_slope_with_log_volume": -0.02, "hydrostatic_bulk_modulus_GPa": 29.4}, "structure": {"cell": {"a": 6.889, "b": 6.9, "c": 7.219, "alpha": 91.38, "beta": 103.83, "gamma": 114.4}, "sites": [["Co", "1a", 0, 0, 0], ["C", "2i", 0.1071, 0.7993, 0.6533], ["C", "2i", 0.1831, 0.6519, 0.7285], ["C", "2i", 0.2617, 0.8003, 0.3849], ["C", "2i", 0.3112, 0.591, 0.6391], ["O", "2i", -0.0005, 0.8788, 0.7242], ["O", "2i", 0.2424, 0.2843, 0.9875], ["O", "2i", 0.4009, 0.4678, 0.702], ["N", "2i", 0.1486, 0.8643, 0.4808], ["N", "2i", 0.346, 0.6689, 0.4693], ["H", "2i", 0.089, 0.9688, 0.4151], ["H", "2i", 0.1531, 0.5937, 0.861], ["H", "2i", 0.2966, 0.3362, 0.8747], ["H", "2i", 0.362, 0.3648, 0.1031], ["H", "2i", 0.4388, 0.6198, 0.4032], ["S", "2i", 0.2997, 0.8821, 0.1728]], "relaxed_in": "r²SCAN+rVV10", "starting_structure": "a measured one from the Crystallography Open Database"}, "ground_state": {"method": "r²SCAN+rVV10", "program": "dft", "energy_above_hull_meV_per_atom": 133, "band_gap_eV": 1.75, "magnetic_order": "ferromagnetic", "kind_of_order_is_decided_in_this_method": false}, "notes_on_the_results": {"notes": ["With 2% less and more volume (steps of 0.02 in ln V), and the shape and atoms relaxed, in the same magnetic order, the pressure changes by +0.63 and −0.55 GPa, which is a bulk modulus of 29.4 GPa. Each 1% of volume changes a by 0.21%, b by 0.37% and c by 0.17%, and the angles too.", "The r²SCAN+rVV10 gap changes by −5 meV when squeezed and by +2 meV when stretched, so dE/d ln V is 0.17 eV and dE/dP is −5.9 meV per GPa. The two sides differ, so that slope is rough.", "The least direct gap changes by −2 meV when squeezed and by 0 meV when stretched, so its dE/d ln V is 0.07 eV and its dE/dP is −2.4 meV per GPa. The two sides differ, so that slope is rough.", "The integral of the spin density's size, which is 0.10 μB per atom, changes by +0.04% when squeezed and by −0.04% when stretched, so d ln m/d ln V is −0.02. The net moment doesn't change.", "A slope of under 1 eV in the volume is within the method's error, so even its sign is unsure.", "The remaining notes are on the crystal's structure and ground state.", "The magnetic order is undecided, since the lowest states are too close to rank with confidence.", "The gap depends on the order: in r²SCAN+rVV10 and on the same k-points, another state, with opposed spins and no net moment, has a gap that is 0.06 eV wider."]}, "run_times": {"this_property": ["r²SCAN+rVV10 relaxation in a fixed cell, 11 runs (31 atoms, 150 k-points, spin-polarised): from 42 s (1 step) to 2.4 min (7 steps) on 16 vCPUs (AMD EPYC), summing to 17 min.", "r²SCAN+rVV10 single point with band energies, 3 runs (31 atoms, 150 k-points, spin-polarised): from 34 s (bands at 70 k-points) to 39 s (bands at 38 k-points) on 16 vCPUs (AMD EPYC), summing to 1.9 min.", "Together these used 5.2 vCPU-hours."]}}